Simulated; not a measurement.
{"property": "XPS core-level shifts at a defect", "host": "wurtzite ZnO", "formula": "ZnO", "space_group": "P6_3mc", "defect": "S on a site of O next to a vacancy of Zn", "symbol": "S_O–v_Zn(0)", "charge": 0, "series": ["Core-level shifts of S in wurtzite ZnO", "Core-level shifts of the host's atoms around a guest on a site of O next to a vacancy of Zn in wurtzite ZnO"], "method": "Every value is calculated by DFT, and not measured, in the plane-wave PAW program VASP 6.6.1. The cell has 140 sites, on a lattice from r²SCAN in our DFT code, with one mean-value k-point, a cutoff of 410 eV, a finer grid for the density than usual and the PAW files O, S_GW and Zn. The start is the lowest state of this charge in an earlier search of many sites, shapes and spins, in r²SCAN and HSE06. Its relaxation is in the meta-GGA r²SCAN, as a closed shell. That state's bonds, charges and core levels are used to choose at most three atoms, within 5.5 Å of the defect. On that structure, r²SCAN, the screened hybrid HSE06 and the GGA PBEsol give each one's binding energy as the difference of two total energies (ΔSCF), without and with a whole core hole. Its electron leaves the cell, the valence electrons relax, and the atoms and the other core electrons are held. The hole has no spin, and there is no spin–orbit coupling. Such an energy holds a constant of the PAW file, so only its shift is given, from a reference in the same supercell. Our own code aligns each cell with the perfect one by its far atoms' core levels, and takes out the potential of a charged defect's images, as Kumagai and Oba's point charges (Phys. Rev. B 89, 195205) in the crystal's calculated static permittivity. Bader charges are from critic2, with the smooth valence density summed in the whole density's basins, so they can differ from all-electron ones. The warm-ups start from neutral atoms' density, which in a charged cell draws a harmless warning from VASP's mixer (BRMIX).", "definitions": "A positive shift is to a higher binding energy. It's that between two peaks of one sample, with one Fermi level, in the limit of few defects. A defect that moves the Fermi level also moves all the peaks together, which isn't counted. A charged defect's own potential is counted, with no screening by free carriers or by a nearby defect of the other sign. The initial-state part is from the Kohn–Sham core level in the ground state, and the screening part is the rest, which is negative where the electrons screen the hole better than at the reference. The final state is the one that an SCF with a closed shell reached, and there are no satellites, widths or intensities. Few atoms lie beside a dilute defect, so a shift doesn't show that its peak could be seen. A small v is a vacancy.", "lab_check": "This method missed its lab check, whose mark was a mean miss of 25%. On 36 shifts of a host's atom with one or two known bonds changed, r²SCAN's mean miss was 0.63 eV, or 56% of the measured shifts' mean size (59% in HSE06 and 52% in PBEsol). Of the 34 that were measured at 0.3 eV or more, it gave 33 the right sign and 1 almost no shift, but it gave the smaller shift of Si–H in silicon the wrong sign. All are lines of O, C, Si, Ge or As, so no metal's line was checked, and none was measured at a lone defect in a bulk crystal. They are of the same bond at a surface, at an interface or in a film, where its strain, screening and charge differ. Our shift was too large in 13 of the 14 where our defect was charged (mostly O–H), and too small in 15 of the 22 where it was neutral. On 6 shifts between two forms of a guest, mostly in heavily doped or implanted samples, r²SCAN's mean miss was 2.55 eV (89%), with every sign right. Most of that miss is from two shifts in SiO₂ between forms of opposite charge, which it made about 2.5 times too large.", "known_error": "In our tests in r²SCAN, a cell about twice as large moved 35 shifts at 16 charged defects by a mean 0.02 eV (1.5% of their mean size) and at most 0.08, and 12 shifts at 6 neutral ones by a mean 0.04 eV (6%) and at most 0.15, at a deep defect in silicon. A cutoff of 600 eV with harder PAW files for the light elements moved 20 shifts by a mean 0.01 eV (0.7%). Like atoms' core levels in the perfect cells differ by up to 0.04 eV, and mostly by under 0.01, so a shift of under 0.1 eV means little. Searching 61 defects again, with three times the random moves, found a lower state at 7 of their 183 stable charges (4%).", "notes": ["In our tests on a few gas molecules, the frozen core of this PAW file for S made S 2p shifts about 6% larger than all-electron ΔSCF's in PySCF."], "lines": [{"line": "S 2p", "atom": "S1", "which": "the defect's own S", "neighbours_in_r²SCAN": "1 O at 1.76 Å and 2 Zn at 2.36 Å", "Bader_charge_in_r²SCAN_e": -0.04, "against": "the line of S_O(0) in the same crystal", "shift_eV": {"r²SCAN": 1.51, "HSE06": 1.74, "PBEsol": 1.39}, "agreement_between_methods": "The three methods agree on the sign. They span 0.35 eV, or 23% of their mean size.", "parts_in_r²SCAN_eV": {"initial_state": 1.64, "screening": -0.13}, "alignment_and_images_included_in_r²SCAN_eV": -0.07, "reference_sites_in_r²SCAN": [{"neighbours": "4 Zn at 2.24 to 2.25 Å", "Bader_charge_e": -0.98}]}, {"line": "O 1s", "atom": "O2", "which": "the O whose bonds the defect changes most, or one of several such, which is on or near a site of its own, 1.7 Å from the nearest part of the defect", "neighbours_in_r²SCAN": "1 S at 1.76 Å and 3 Zn at 2.07 to 2.18 Å", "Bader_charge_in_r²SCAN_e": -1.12, "against": "the line of O in the perfect crystal", "shift_eV": {"r²SCAN": 1.38, "HSE06": 1.52, "PBEsol": 1.23}, "agreement_between_methods": "The three methods agree on the sign. They span 0.29 eV, or 21% of their mean size.", "parts_in_r²SCAN_eV": {"initial_state": 1.57, "screening": -0.19}, "alignment_and_images_included_in_r²SCAN_eV": 0.01, "reference_sites_in_r²SCAN": [{"neighbours": "4 Zn at 1.97 to 1.98 Å", "Bader_charge_e": -1.27}]}, {"line": "Zn 2p", "atom": "Zn4", "which": "the Zn whose bonds the defect changes most, or one of several such, which is on or near a site of its own, 2.0 Å from the nearest part of the defect", "neighbours_in_r²SCAN": "3 O at 1.97 to 1.98 Å and 1 S at 2.36 Å", "Bader_charge_in_r²SCAN_e": 1.16, "against": "the line of Zn in the perfect crystal", "shift_eV": {"r²SCAN": 0.28, "HSE06": 0.31, "PBEsol": 0.25}, "agreement_between_methods": "The three methods agree on the sign. They span 0.06 eV, or 21% of their mean size.", "parts_in_r²SCAN_eV": {"initial_state": 0.66, "screening": -0.38}, "alignment_and_images_included_in_r²SCAN_eV": 0.01, "reference_sites_in_r²SCAN": [{"neighbours": "4 O at 1.97 to 1.98 Å", "Bader_charge_e": 1.27}]}], "structure_in_r²SCAN": {"shape": "One S lies between the sites, with 1 O at 1.76 Å and 2 Zn at 2.36 Å. A 4-fold site of Zn is empty, 1.03 Å from the S. A 4-fold site of O is empty, 1.07 Å from the S. The two empty sites are 1.97 Å apart.", "largest_force_eV_per_Å": 0.03, "triplet_above_the_closed_shell_at_this_structure_and_k_point_eV": 1.62, "nearest_and_most_shifted_atoms": {"columns": "atom, x, y and z (Å from the defect's middle), Bader charge (e), and initial-state shift (eV; O 1s, S 2p and Zn 2p) from its own site in the perfect crystal, or for one of the defect's own atoms from its reference", "rows": ["S1 0.001 0.063 0.239 -0.04 +1.64", "O2 -0.001 -0.645 1.846 -1.12 +1.57", "Zn3 -1.649 1.744 0.324 +1.16 +0.66", "Zn4 1.648 1.745 0.327 +1.16 +0.66", "O5 -1.856 -2.064 -0.473 -1.24 -1.21", "O6 1.859 -2.066 -0.474 -1.24 -1.21", "Zn7 -0.002 0.821 -2.846 +1.22 +1.10", "Zn8 0.000 1.126 2.912 +1.27 +0.34", "Zn9 1.626 -1.861 2.626 +1.28 +0.52", "Zn10 -1.625 -1.860 2.633 +1.28 +0.52", "O11 1.595 3.590 -0.373 -1.27 +0.15", "O12 -1.598 3.590 -0.375 -1.27 +0.14", "Zn13 -1.620 -1.924 -2.347 +1.28 -0.32", "Zn14 1.619 -1.926 -2.348 +1.28 -0.32", "O15 1.621 1.808 -3.025 -1.27 +0.31", "O16 -1.622 1.808 -3.027 -1.27 +0.32"]}, "references": {"S_O(0)": "One S lies on a 4-fold site of O, with 4 Zn at 2.24 to 2.25 Å."}, "primitive_cell_Å": ["3.2354 0.0000 0.0000", "-1.6177 2.8020 0.0000", "0.0000 0.0000 5.2115"], "supercell_matrix": [[2, 4, -1], [1, -3, -1], [-4, -3, -1]], "nearest_image_Å": 12.4}, "run_times": ["r²SCAN relaxation in VASP, with core levels and a triplet's single point, 2 runs (139 to 140 atoms): 583 to 1,324 s each on 16 vCPUs (AMD EPYC).", "r²SCAN relaxation of the perfect cell in VASP, with core levels (140 atoms): 606 s on 16 vCPUs (AMD EPYC).", "r²SCAN single point in VASP, and its Bader charges in critic2, 3 runs (139 to 140 atoms): 501 to 575 s each on 16 vCPUs (AMD EPYC, Intel Xeon).", "r²SCAN single points without a core hole and with each, in VASP, from a semilocal warm-up, 4 runs (139 to 140 atoms): 648 to 1,279 s each on 16 vCPUs (AMD EPYC).", "HSE06 single point without a core hole, in VASP, from a semilocal warm-up, 3 runs (139 to 140 atoms): 999 to 1,536 s each on 16 vCPUs (Intel Xeon).", "HSE06 single point with a core hole, in VASP, from a semilocal warm-up, 6 runs (139 to 140 atoms): 1,057 to 1,997 s each on 16 vCPUs (AMD EPYC, Intel Xeon).", "PBEsol single points without a core hole and with each, in VASP, from a semilocal warm-up, 4 runs (139 to 140 atoms): 512 to 633 s each on 16 vCPUs (AMD EPYC).", "PBEsol single point without a core hole, in VASP, from a semilocal warm-up (140 atoms): 241 s on 16 vCPUs (AMD EPYC)."]}